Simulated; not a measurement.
{"series": "Ions by the loss of H from MH2(AsH3), in the gas", "what_changes": "the central atom, M", "about": "These values are gathered from the members' own records, and the series may have further members that aren't given here. A pair of members is compared in the methods that have both. The methods disagree on it if two put it in opposite orders, each by more than any stated margin, and it's otherwise too close to tell if one is within that margin. Signs are counted likewise. A percentage is null where the mean size is within the margin. Agreement between methods doesn't show that they're right.", "quantities": [{"quantity": "the threshold at 0 K of dissociative attachment, with the electron on what is lost, in eV"}, {"quantity": "the threshold at 0 K of dissociative ionisation, in eV", "methods_and_checks": ["A threshold is the least energy that an electron has to bring for the parts at rest, with no barrier or resonance calculated, and a negative one means that the step gives out energy. Single points in PySCF, in a triple-zeta basis with diffuse functions (quadruple zeta for CCSD(T)), on ωB97X-D3(BJ) structures, with a shared spin–orbit shift and, unless the value is vertical, zero-point energy. A member may never have been made. Each ion has the lowest form that any start reached. Other isomers weren't searched for, and may lie lower. The check that follows covers only the members that are marked as within it. On 16 measured thresholds of dissociative ionisation (of halomethanes, three hydrides and three carbonyls), ωB97M-V is off by a mean of 0.25 eV (2.1%), which passes the limit of 3% that was set beforehand, as do its trends."], "members": [{"member": "e⁻ + BH2(AsH3) → BH(AsH3)⁺ (rearranged) + H + 2 e⁻", "note": "BH(AsH3)⁺ has 1 stretched or broken As–H bond (2.57 Å) and 1 new B–H contact at a bonding distance (1.19 Å). So this value isn't comparable with an intact ion's.", "ωB97M-V": 10.42, "PBE0-D3(BJ)": 10.55, "r²SCAN-D4": 10.66, "B2GP-PLYP-D3(BJ)": 10.45, "CCSD(T)": 10.59}, {"member": "e⁻ + AlH2(AsH3) → AlH(AsH3)⁺ + H + 2 e⁻", "ωB97M-V": 9.27, "PBE0-D3(BJ)": 9.28, "r²SCAN-D4": 9.4, "B2GP-PLYP-D3(BJ)": 9.19, "CCSD(T)": 9.37}, {"member": "e⁻ + GaH2(AsH3) → GaH(AsH3)⁺ + H + 2 e⁻", "ωB97M-V": 9.21, "PBE0-D3(BJ)": 9.15, "r²SCAN-D4": 9.31, "B2GP-PLYP-D3(BJ)": 9.11, "CCSD(T)": 9.29}, {"member": "e⁻ + SiH2(AsH3) → SiH(AsH3)⁺ + H + 2 e⁻"}, {"member": "e⁻ + GeH2(AsH3) → GeH(AsH3)⁺ + H + 2 e⁻", "ωB97M-V": 9.59, "PBE0-D3(BJ)": 9.61, "r²SCAN-D4": 9.78, "B2GP-PLYP-D3(BJ)": 9.54, "CCSD(T)": 9.69}, {"member": "e⁻ + SnH2(AsH3) → SnH(AsH3)⁺ + H + 2 e⁻", "ωB97M-V": 9.09, "PBE0-D3(BJ)": 9.03, "r²SCAN-D4": 9.18, "B2GP-PLYP-D3(BJ)": 8.96, "CCSD(T)": 9.11}]}, {"quantity": "the threshold at 0 K of dissociative attachment, with the electron on what remains, in eV"}]}